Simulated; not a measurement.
{"material": "amorphous In₉₅Ga₅ oxide", "family": "amorphous oxide semiconductors", "design": {"base": "In", "second": "Ga", "second_percent": 5, "third": null, "third_percent": 0, "fourth": null, "fourth_percent": 0}, "nominal_atomic_percent": {"Ga": 2.0, "In": 38.0, "O": 60.0}, "method": "One cell of this glass, which learned potentials quenched from the melt and DFT then relaxed. One cell's values scatter about the glass's. Springs kept the hot anions from pairing. So fast a quench leaves more disorder than a real glass has, and the composition may really crystallise or unmix. VASP then calculated the cells in r²SCAN+rVV10 at one k-point, without spin. A cell counts as relaxed if no force is over 0.15 eV/Å. A learned potential proposes how the ions follow a strain or a field, and directions in which it slides are pinned. That can leave one cell's modulus a fifth too high. The moduli are Voigt's averages, an upper bound. Neighbours are counted within 1.32 times the cation's usual distance to its three nearest anions, and their means are over the cations. The mean bond length averages each kind of bond's median. The formation energy is from the elements' crystals and molecules, whose runs had their own cutoff and k-meshes, with no correction. The electrons' responses are plain r²SCAN's. The spectrum is of independent electrons on a finer mesh, with the empty bands raised by HSE06's shift. Tauc's line is fitted where α is 30,000 to 200,000 per cm, and no gap is given where it ends well below the cells' lowest transitions. The index is at 633 nm, from ε∞ in a finite field, with that spectrum's dispersion.", "check_against_measurements": {"summary": "Against measurements on dense films and bulk glasses of oxides and oxynitrides, this method's mean error, and its root-mean-square error in a change, were: density 1% low and 5% (45 cases); Young's modulus 18% low and 21% (29 cases); index 1% high and 3% (34 cases); dielectric constant κ 3% low and 37% (76 cases); Tauc gap 13% low and 23% (31 cases, and 1 with no value). Over amorphous materials of all sorts, they were 1% high and 2% for 50 bond lengths, and 1% high and 13% for 53 coordination numbers. No formation energy or thermal conductivity was compared.", "properties": {"density": {"bar": "met", "least_change_taken_as_resolved": "12%"}, "Young's modulus": {"bar": "missed, with an error in a change of 21% (23% among films), against a bar of 11% and 64% for predicting no change", "least_change_taken_as_resolved": "26%"}, "refractive index": {"bar": "missed, with an error in a change of 4.1% among films, against a bar of 3.5% and 19% for predicting no change", "least_change_taken_as_resolved": "7%"}, "dielectric constant κ": {"bar": "missed, with an error in a change of 37% (45% among films), against a bar of 15% and 90% for predicting no change", "least_change_taken_as_resolved": "57%"}, "mean bond length": {"bar": "missed, with an error in a change of 2.7% among films, against a bar of 2% and 22% for predicting no change", "least_change_taken_as_resolved": "4%"}, "mean coordination number": {"bar": "missed, with an error in a change of 13% (15% among films), against a bar of 10% and 69% for predicting no change", "least_change_taken_as_resolved": "17%"}}}, "atoms_in_the_cell": {"Ga": 2, "In": 38, "O": 60}, "density_g_per_cm3": 6.745, "youngs_modulus_gpa": 111.177, "mean_coordination": 5.575, "mean_bond_length_angstrom": 2.152, "formation_energy_ev_per_atom": -1.773, "bulk_modulus_gpa": 107.883, "shear_modulus_gpa": 41.851, "failures": [], "structure_from_the_learned_potential": {"cubic_cell_side_angstrom": 11.049, "positions_angstrom": {"Ga": [[6.509, 2.649, 2.776], [4.357, 0.262, 2.239]], "In": [[9.503, 0.831, 2.969], [6.074, 0.826, 5.157], [8.719, 3.558, 4.969], [5.073, 5.672, 10.925], [5.222, 2.53, 10.576], [7.239, 5.635, 8.141], [9.642, 0.619, 9.488], [3.164, 4.553, 2.379], [5.105, 4.649, 5.481], [6.563, 10.259, 0.521], [9.217, 8.261, 8.392], [2.457, 1.129, 4.497], [1.1, 0.16, 1.058], [2.366, 6.725, 4.863], [3.605, 10.97, 10.09], [8.11, 3.926, 11.048], [2.116, 3.464, 10.425], [8.103, 9.031, 3.567], [6.186, 8.167, 5.917], [10.299, 6.418, 2.606], [3.574, 1.838, 7.455], [0.527, 9.185, 4.129], [3.158, 9.68, 6.458], [6.495, 10.394, 8.356], [1.113, 9.401, 8.999], [2.285, 7.57, 0.843], [9.943, 3.6, 8.153], [9.689, 9.022, 0.78], [9.281, 10.989, 6.506], [10.121, 6.476, 5.664], [4.424, 7.915, 8.943], [6.828, 2.522, 7.985], [0.172, 3.479, 2.272], [4.47, 8.025, 3.128], [1.163, 3.861, 5.285], [7.288, 5.93, 2.801], [1.798, 6.158, 8.193], [10.417, 6.084, 10.445]], "O": [[0.237, 7.364, 8.936], [8.687, 6.756, 7.084], [3.981, 8.169, 5.161], [0.809, 7.652, 5.845], [3.613, 3.126, 9.087], [7.866, 10.58, 9.941], [8.922, 5.075, 9.384], [4.135, 3.904, 0.648], [7.985, 3.873, 6.92], [8.986, 7.775, 10.346], [0.217, 7.308, 0.93], [6.035, 6.767, 9.445], [5.839, 6.18, 6.634], [1.566, 10.456, 5.31], [6.428, 7.456, 3.863], [10.123, 1.551, 7.616], [2.293, 9.441, 10.894], [8.532, 7.577, 2.002], [7.761, 1.82, 3.957], [8.217, 10.374, 1.844], [2.601, 0.175, 2.622], [10.507, 4.475, 6.299], [2.094, 3.009, 3.453], [5.218, 9.545, 10.05], [6.943, 2.457, 1.03], [2.606, 8.199, 7.935], [0.642, 4.524, 9.251], [2.625, 10.928, 8.251], [3.124, 6.46, 9.996], [3.905, 5.497, 4.031], [7.84, 9.273, 7.156], [10.393, 2.647, 4.057], [10.846, 10.396, 10.564], [10.62, 1.668, 1.41], [6.356, 3.961, 9.498], [5.09, 1.562, 3.338], [4.098, 0.445, 5.779], [1.528, 4.543, 1.064], [2.474, 5.246, 6.442], [10.92, 10.013, 2.283], [4.063, 6.654, 1.527], [5.287, 2.814, 6.404], [5.194, 9.672, 2.093], [7.338, 0.828, 6.88], [10.384, 9.948, 7.979], [6.797, 5.27, 0.967], [4.924, 0.71, 0.531], [9.581, 10.532, 4.561], [0.778, 5.43, 3.766], [5.089, 9.202, 7.38], [8.657, 2.442, 9.604], [8.947, 5.415, 4.036], [6.478, 4.181, 3.835], [6.613, 9.913, 4.721], [9.786, 4.774, 1.169], [2.204, 8.026, 3.022], [2.203, 1.392, 10.852], [1.984, 2.242, 6.198], [9.889, 7.922, 4.133], [5.35, 1.124, 8.844]]}}, "structure_relaxed_by_dft": {"cubic_cell_side_angstrom": 11.038, "positions_angstrom": {"Ga": [[6.489, 2.651, 2.779], [4.352, 0.251, 2.243]], "In": [[9.487, 0.832, 2.95], [6.069, 0.825, 5.159], [8.718, 3.546, 4.972], [5.077, 5.662, 10.913], [5.215, 2.526, 10.574], [7.229, 5.626, 8.14], [9.633, 0.619, 9.481], [3.16, 4.557, 2.373], [5.065, 4.65, 5.493], [6.559, 10.254, 0.518], [9.202, 8.251, 8.389], [2.459, 1.13, 4.488], [1.1, 0.156, 1.043], [2.355, 6.726, 4.851], [3.604, 10.958, 10.076], [8.105, 3.915, 0.001], [2.12, 3.472, 10.41], [8.084, 9.026, 3.559], [6.182, 8.158, 5.919], [10.283, 6.414, 2.601], [3.572, 1.831, 7.455], [0.519, 9.181, 4.118], [3.151, 9.668, 6.448], [6.494, 10.38, 8.348], [1.108, 9.388, 8.986], [2.283, 7.556, 0.834], [9.941, 3.596, 8.146], [9.67, 9.013, 0.777], [9.279, 10.979, 6.492], [10.103, 6.47, 5.66], [4.419, 7.907, 8.935], [6.824, 2.518, 7.982], [0.18, 3.473, 2.262], [4.47, 8.009, 3.128], [1.166, 3.86, 5.273], [7.273, 5.916, 2.808], [1.796, 6.153, 8.171], [10.409, 6.074, 10.435]], "O": [[0.238, 7.354, 8.929], [8.67, 6.744, 7.079], [3.976, 8.157, 5.16], [0.801, 7.643, 5.851], [3.618, 3.132, 9.077], [7.869, 10.559, 9.932], [8.916, 5.063, 9.378], [4.135, 3.896, 0.658], [7.987, 3.868, 6.921], [8.971, 7.757, 10.338], [0.214, 7.308, 0.927], [6.036, 6.771, 9.443], [5.827, 6.175, 6.638], [1.563, 10.45, 5.298], [6.424, 7.445, 3.874], [10.132, 1.555, 7.604], [2.294, 9.432, 10.88], [8.51, 7.57, 1.994], [7.754, 1.821, 3.959], [8.204, 10.377, 1.84], [2.586, 0.171, 2.611], [10.508, 4.476, 6.297], [2.1, 3.007, 3.439], [5.216, 9.528, 10.049], [6.946, 2.441, 1.034], [2.602, 8.186, 7.924], [0.641, 4.519, 9.238], [2.614, 10.918, 8.241], [3.12, 6.444, 9.985], [3.901, 5.504, 4.02], [7.831, 9.254, 7.14], [10.39, 2.635, 4.046], [10.835, 10.377, 10.55], [10.608, 1.673, 1.386], [6.344, 3.968, 9.497], [5.069, 1.561, 3.347], [4.093, 0.441, 5.774], [1.525, 4.561, 1.052], [2.49, 5.24, 6.426], [10.902, 10.014, 2.275], [4.073, 6.65, 1.52], [5.284, 2.812, 6.404], [5.203, 9.653, 2.093], [7.343, 0.826, 6.879], [10.371, 9.94, 7.97], [6.796, 5.256, 0.969], [4.923, 0.708, 0.536], [9.571, 10.523, 4.545], [0.785, 5.428, 3.756], [5.081, 9.199, 7.375], [8.631, 2.428, 9.592], [8.938, 5.398, 4.036], [6.445, 4.184, 3.838], [6.599, 9.906, 4.717], [9.774, 4.762, 1.176], [2.196, 8.019, 3.013], [2.204, 1.397, 10.835], [2.003, 2.256, 6.185], [9.873, 7.915, 4.128], [5.344, 1.119, 8.84]]}}, "run_times": ["melt and quench on the learned potential PET-MAD-S 1.6, 6 runs (100 atoms): 2,863 to 5,903 s each on 16 vCPUs (AMD EPYC, Intel Xeon).", "r²SCAN+rVV10 relaxation in VASP, 6 runs (100 atoms): 1,135 to 4,082 s each on 16 vCPUs (AMD EPYC, Intel Xeon).", "r²SCAN response to a field in VASP, 4 runs (100 atoms): 1,635 to 3,456 s each on 16 vCPUs (AMD EPYC, Intel Xeon).", "r²SCAN+rVV10 force constants in VASP, 4 runs (100 atoms): 1,401 to 1,663 s each on 16 vCPUs (AMD EPYC, Intel Xeon).", "r²SCAN+rVV10 elastic constants in VASP, 6 runs (100 atoms): 2,105 to 4,325 s each on 16 vCPUs (AMD EPYC, Intel Xeon).", "HSE06 levels in VASP, 4 runs (100 atoms): 255 to 835 s each on 16 vCPUs (AMD EPYC, Intel Xeon).", "r²SCAN optical spectrum in VASP, 4 runs (100 atoms): 1,387 to 2,645 s each on 16 vCPUs (AMD EPYC, Intel Xeon)."]}